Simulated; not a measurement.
{"formula": "C10H18O7", "space_group": "P2_1", "property": "spin–orbit splittings at the band edges", "method": {"name": "r²SCAN with spin–orbit coupling", "program": "dft", "known_error": "In our tests on 11 semiconductors with no atom heavier than tellurium, r²SCAN's split-off energies were typically 5% under the measured ones (in Carrier and Wei, arXiv:cond-mat/0403409), while its gaps are usually too narrow, and its spin splittings have had only one test against measurement (Sakano et al., arXiv:1205.3005)."}, "notes": ["The bands, and so the gap, were made self-consistent with spin–orbit coupling, with no atom moved.", "Coordinates of k are in the reciprocal axes of the conventional cell.", "The remaining notes are on the crystal's structure and ground state.", "In a crystal of molecules, the gap in r²SCAN+rVV10 was typically 35 to 45% narrower than by G₀W₀ in our tests."], "values": {"r²SCAN_gap_without_the_coupling_eV": 5.36, "r²SCAN_gap_with_the_coupling_eV": 5.36, "valence_top_at": "near k = (0.42, 0, 0)", "conduction_bottom_at": "zone-boundary point k = (0, 0, 0.5)", "valence_spin_splitting_meV": 1, "valence_spin_splitting_coefficient_α_eV_Å": "under 0.05", "conduction_spin_splitting_meV": 0, "conduction_spin_splitting_coefficient_α_eV_Å": "under 0.05"}, "structure": {"cell": {"a": 5.622, "b": 7.817, "c": 12.92, "beta": 88.7}, "sites": [["C", "2a", -0.0002, 0, 0.115], ["C", "2a", 0.0536, 0.2354, 0.2242], ["C", "2a", 0.1623, 0.2003, 0.6781], ["C", "2a", 0.1526, 0.4362, 0.9733], ["C", "2a", 0.1579, 0.7431, 0.4377], ["C", "2a", 0.21, 0.3249, 0.7636], ["C", "2a", 0.2358, 0.8528, 0.5262], ["C", "2a", 0.369, 0.2473, 0.8456], ["C", "2a", 0.3948, 0.3801, 0.9314], ["C", "2a", 0.4291, 0.7707, 0.5898], ["H", "2a", -0.0305, 0.3567, 0.2437], ["H", "2a", 0.0389, 0.1018, 0.7047], ["H", "2a", 0.0609, 0.327, 1.0089], ["H", "2a", 0.0775, 0.8851, 0.5726], ["H", "2a", 0.075, 0.1586, 0.2943], ["H", "2a", 0.1079, 0.0973, 0.9006], ["H", "2a", 0.1824, 0.0233, 0.0876], ["H", "2a", 0.2285, 0.2594, 0.1879], ["H", "2a", 0.2676, 0.6581, 0.0251], ["H", "2a", 0.2988, 0.4389, 0.7317], ["H", "2a", 0.2992, 0.9739, 0.4927], ["H", "2a", 0.3293, 0.1445, 0.6499], ["H", "2a", 0.3755, 0.6427, 0.6149], ["H", "2a", 0.416, 0.9067, 0.9434], ["H", "2a", 0.405, 0.2607, 0.4552], ["H", "2a", 0.4818, 0.4927, 0.8966], ["H", "2a", 0.4643, 0.8479, 0.6581], ["H", "2a", 0.4553, 0.721, 0.1891], ["O", "2a", 0.0172, 0.8726, 0.1923], ["O", "2a", 0.0603, 0.2905, 0.5925], ["O", "2a", 0.0992, 0.6521, 0.8465], ["O", "2a", 0.1727, 0.5608, 0.0523], ["O", "2a", 0.2792, 0.0879, 0.8822], ["O", "2a", 0.272, 0.6277, 0.3986], ["O", "2a", 0.4645, 0.8123, 0.9885]], "relaxed_in": "r²SCAN+rVV10", "starting_structure": "a measured one from the Crystallography Open Database"}, "ground_state": {"method": "r²SCAN+rVV10", "program": "dft", "energy_above_hull_meV_per_atom": 193, "magnetic_order": "none"}, "notes_on_the_results": {"notes": ["Without the coupling, neither edge is a threefold level that lies clear of the other bands, so no split-off energy is given.", "Spins at the valence edge: the band's two branches lie within 1 meV of each other. Near the zone-boundary point k = (0.5, 0, 0) they have no splitting that is linear in k, or one with a coefficient under 0.05 eV Å. The fit gives about 0.005, which is too small to be resolved here.", "Spins at the conduction edge: the band's two branches lie within 1 meV of each other. Near the zone-boundary point k = (0, 0, 0.5) they have no splitting that is linear in k, or one with a coefficient under 0.05 eV Å.", "The remaining notes are on the crystal's structure and ground state.", "Its volume ends 8% smaller than in the measured structure from which it began. The calculation leaves out thermal and zero-point expansion."]}, "run_times": {"this_property": ["r²SCAN single point, 2 runs (70 atoms): 22 s (16 k-points) and 39 s (72 k-points) on 16 vCPUs (Intel Xeon).", "r²SCAN single point with band energies, 3 runs (70 atoms, 16 k-points): from 8 s (bands at 10 k-points) to 75 s (bands at 57 k-points) on 16 vCPUs, summing to 2.0 min.", "r²SCAN+SOC single point with band energies (70 atoms, 16 k-points, with a search for the band edges over many further k-points): 2.4 min on 16 vCPUs (AMD EPYC).", "Together these used 86 vCPU-minutes."]}}